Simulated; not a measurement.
{"formula": "CsHg2AuBr8", "space_group": "P-1", "property": "Bader charges", "method": {"name": "r²SCAN+rVV10, with Bader's analysis of the density", "program": "our DFT code", "known_error": "In our tests on over 100 crystals, our DFT code's and VASP's mean charges of an element differed by 0.01 e in the median, and by about 0.3 e at most, in perchlorates, where our DFT code's match a calculation with all the electrons."}, "notes": ["Sites are numbered by element in the order of the structure's list, and are given only where an element's atoms differ by 0.05 e or more.", "A Bader charge is not an oxidation state: in a salt it's usually smaller, and in an alloy it also counts how the atoms share the space.", "Our own script averages the atoms' charges, and gives any maximum of the density on a bond between two like atoms of a non-metal or metalloid to those atoms.", "The values leave out spin–orbit coupling.", "The remaining notes are on the crystal's structure and ground state.", "In our tests on compounds of Rh, Ir, Pd, Pt or Au with oxygen or a halogen, the gap in r²SCAN+rVV10 was typically 30 to 50% narrower than HSE06's, which may itself be too wide."], "caution": "The crystal's structure or ground state is in some doubt; see the notes after the results.", "structure": {"cell": {"a": 7.064, "b": 7.151, "c": 9.448, "alpha": 83.54, "beta": 75, "gamma": 64.19}, "sites": [["Cs", "1a", 0, 0, 0], ["Hg", "2i", 0.4451, 0.4918, 0.7138], ["Au", "1b", 0, 0, 0.5], ["Br", "2i", -0.0727, 0.7839, 0.7098], ["Br", "2i", 0.0556, 0.7278, 0.3361], ["Br", "2i", 0.3526, 0.3231, 0.9477], ["Br", "2i", 0.4913, 0.2442, 0.4657]], "relaxed_in": "r²SCAN+rVV10", "starting_structure": "a calculated one from the Alexandria database"}, "values": {"mean_charges_e": {"Cs": 0.87, "Hg": 0.69, "Au": 0.55, "Br": -0.35}, "charges_of_unlike_sites_e": {"Br1": -0.32, "Br2": -0.31, "Br3": -0.41, "Br4": -0.35}, "mean_basin_volumes_Å3": {"Cs": 40.8, "Hg": 25.9, "Au": 20.2, "Br": 36.8}}, "ground_state": {"method": "r²SCAN+rVV10", "program": "our DFT code", "energy_above_hull_meV_per_atom": 50, "magnetic_order": "none"}, "notes_on_the_results": {"notes": ["The remaining notes are on the crystal's structure and ground state.", "The crystal's relaxation moved far from the starting structure.", "The crystal's strongest bonds, judged by their lengths, formed layers before its relaxation, and now form a three-dimensional network."]}, "run_times": {"this_property": ["Our DFT code, r²SCAN+rVV10 single point with Bader charges (12 atoms, 120 k-points): 22 s on 16 vCPUs (Intel Xeon)."]}}